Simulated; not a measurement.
{"formula": "C10H14N8O4S2", "space_group": "P2_1/c", "property": "spin–orbit splittings at the band edges", "method": {"name": "r²SCAN with spin–orbit coupling", "program": "dft", "known_error": "In our tests on 11 semiconductors with no atom heavier than tellurium, r²SCAN's split-off energies were typically 5% under the measured ones (in Carrier and Wei, arXiv:cond-mat/0403409), while its gaps are usually too narrow, and its spin splittings have had only one test against measurement (Sakano et al., arXiv:1205.3005)."}, "notes": ["The bands, and so the gap, were made self-consistent with spin–orbit coupling, with no atom moved.", "The crystal has an inversion, which with time reversal keeps every level twofold, so no band's spins are split.", "Coordinates of k are in the reciprocal axes of the conventional cell.", "The remaining notes are on the crystal's structure and ground state.", "In a crystal of molecules, the gap in r²SCAN+rVV10 was typically 35 to 45% narrower than by G₀W₀ in our tests."], "values": {"r²SCAN_gap_without_the_coupling_eV": 4.0, "r²SCAN_gap_with_the_coupling_eV": 4.0, "valence_top_at": "zone-boundary point k = (0.5, 0, 0)", "conduction_bottom_at": "zone-boundary point k = (0.5, 0, 0)", "valence_spin_splitting_meV": 0, "valence_spin_splitting_coefficient_α_eV_Å": 0, "conduction_spin_splitting_meV": 0, "conduction_spin_splitting_coefficient_α_eV_Å": 0}, "structure": {"cell": {"a": 6.108, "b": 11.164, "c": 10.744, "beta": 93.08}, "sites": [["C", "4e", 0.0303, 0.2206, 0.4942], ["C", "4e", 0.2488, 0.5987, 0.0081], ["C", "4e", 0.3207, 0.0551, 0.1563], ["C", "4e", 0.3888, 0.1596, 0.0785], ["C", "4e", 0.4537, 0.5379, 0.0511], ["H", "4e", 0.0957, 0.7135, 0.2518], ["H", "4e", 0.1479, 0.0076, 0.2939], ["H", "4e", 0.2748, 0.6925, 0.6913], ["H", "4e", 0.3835, 0.2433, 0.1304], ["H", "4e", 0.4209, 0.0169, 0.6326], ["H", "4e", 0.429, 0.1065, 0.4163], ["H", "4e", 0.4495, 0.6417, 0.4546], ["O", "4e", 0.1641, 0.0787, 0.2316], ["O", "4e", 0.4067, 0.5434, 0.6483], ["N", "4e", 0.0445, 0.1614, 0.5999], ["N", "4e", 0.1339, 0.5847, 0.9023], ["N", "4e", 0.151, 0.6839, 0.0765], ["N", "4e", 0.2246, 0.7201, 0.1957], ["S", "4e", 0.2074, 0.1726, 0.9388]], "relaxed_in": "r²SCAN+rVV10", "starting_structure": "a measured one from the Crystallography Open Database"}, "ground_state": {"method": "r²SCAN+rVV10", "program": "dft", "energy_above_hull_meV_per_atom": 243, "magnetic_order": "none"}, "notes_on_the_results": {"notes": ["Without the coupling, neither edge is a threefold level that lies clear of the other bands, so no split-off energy is given.", "The remaining notes are on the crystal's structure and ground state.", "Its volume ends 6% smaller than in the measured structure from which it began. The calculation leaves out thermal and zero-point expansion."]}, "run_times": {"this_property": ["r²SCAN single point, 2 runs (76 atoms): 15 s (16 k-points) and 33 s (54 k-points) on 16 vCPUs (Intel Xeon).", "r²SCAN single point with band energies, 3 runs (76 atoms, 16 k-points): from 27 s (bands at 26 k-points) to 85 s (bands at 64 k-points) on 16 vCPUs (Intel Xeon), summing to 2.7 min.", "r²SCAN+SOC single point with band energies (76 atoms, 16 k-points, with a search for the band edges over many further k-points): 52 s on 16 vCPUs (Intel Xeon).", "Together these used 70 vCPU-minutes."]}}